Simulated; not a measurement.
{"formula": "RbBi3O4Cl2", "space_group": "Amm2", "property": "refractive index and optical absorption", "method": {"name": "r²SCAN with spin–orbit coupling, by independent particles, with the shift that would give HSE06's gap without the coupling, and without excitons, local fields or phonons", "program": "dft", "known_error": "In our tests it missed 15 measured gaps of compounds of Tl, Pb or Bi by 0.4 eV on average, mostly too low, and eight refractive indices were 4% too high."}, "notes": ["Each transition is smeared by 0.1 eV, which limits how well an onset is placed.", "The remaining notes are on the crystal's structure and ground state.", "With spin–orbit coupling a gap in r²SCAN is usually too narrow, so it needn't be nearer the real one than the gap without."], "structure": {"cell": {"a": 5.587, "b": 5.567, "c": 13.299}, "sites": [["Rb", "2a", 0, 0, 0], ["Bi", "2a", 0, 0, 0.2743], ["Bi", "2b", 0.5, 0, 0.4384], ["Bi", "2b", 0.5, 0, 0.7716], ["O", "8f", 0.2618, 0.2386, 0.3546], ["Cl", "2a", 0, 0, 0.6397], ["Cl", "2b", 0.5, 0, 0.1258]], "relaxed_in": "r²SCAN", "starting_structure": "a calculated one, made by putting other elements into a structure from the Materials Project or the Crystallography Open Database and relaxing it with the learned potential PET-OMat"}, "values": {"refractive_index_at_long_wavelengths": 2.13, "electronic_permittivity": 4.54, "refractive_index_at_589_nm": 2.22, "refractive_index_at_589_nm_by_polarisation": {"along a": 2.28, "along b": 2.29, "along c": 2.08}, "birefringence_at_long_wavelengths": 0.179, "birefringence_at_589_nm": 0.21, "abbe_number": 17, "onset_of_direct_absorption_at_1_per_μm_eV": 3.39, "onset_above_band_gap_eV": 0.2, "onset_of_direct_absorption_at_10_per_μm_eV": 4.11, "direct_absorption_at_589_nm_per_μm": 0, "efficiency_of_an_ideal_solar_cell_0.5_μm_thick_by_direct_absorption_percent": 1.5}, "ground_state": {"method": "r²SCAN", "program": "dft", "energy_above_hull_meV_per_atom": 17, "magnetic_order": "none"}, "notes_on_the_results": {"notes": ["Every transition is moved up by 0.64 eV, which without the coupling would make the least direct gap 3.69 eV, as in HSE06. The coupling narrows r²SCAN's least direct gap by 0.30 eV, to 2.75 eV, which the shift makes 3.39 eV. It narrows r²SCAN's band gap by 0.38 eV, and the same change turns the 3.56 eV in HSE06 into 3.18 eV.", "The polarisations' onsets lie close together: their spread, from where one reaches 1 per μm to where all do, is 0.04 eV.", "Up to 10 eV, the mean ε₂, smoothed by 0.1 eV, has peaks of 5.4 at 5.6 eV and 5.8 at 7.9 eV.", "Sunlight (AM1.5G) offers 1.1 mA/cm² above the band gap of 3.18 eV, of which a film 500 nm thick on a mirror, with no reflection at its front, absorbs 0.6 by direct transitions. With only the radiative loss of a perfect absorber with that gap, a film's efficiency would be 1.5%.", "Without the coupling, by the same functional and shift, absorption would reach 1 per μm at 3.83 eV, which is 0.27 eV above its band gap of 3.56 eV; the spread between polarisations would be 0.48 eV; the index at 589 nm would be 2.16; the Abbe number would be 21.7; a film's efficiency would be 0.3%.", "The remaining notes are on the crystal's structure and ground state.", "Without spin–orbit coupling, a wide gap in r²SCAN of an oxide of Bi is typically within about 10% of the measured edge of absorption."]}, "run_times": {"this_property": ["r²SCAN single point (10 atoms, 48 k-points): 16 s on 4 vCPUs (Intel Xeon).", "HSE06 single point with band energies (10 atoms, 48 k-points, bands at 1 k-point): 13 s on 16 vCPUs (Intel Xeon).", "r²SCAN+SOC single point with band energies (10 atoms, 48 k-points, with a search for the band edges over many further k-points): 17 s on 16 vCPUs (Intel Xeon).", "r²SCAN+SOC single point with independent-particle optics (10 atoms, 72 k-points, 4,608-point k-mesh for the optics, 172 bands): 17 min on 16 vCPUs (Intel Xeon).", "r²SCAN single point with independent-particle optics (10 atoms, 72 k-points, 4,608-point k-mesh for the optics, 86 bands): 2.3 min on 16 vCPUs (Intel Xeon).", "r²SCAN single point with independent-particle optics (10 atoms, 96 k-points, 48-point k-mesh for the optics, 86 bands, k·p interpolation between the k-points): 55 s on 4 vCPUs (Intel Xeon).", "Together these used 5.3 vCPU-hours."]}}